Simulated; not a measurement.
{"formula": "Ti2CoIrAs2", "space_group": "Pm", "property": "Mössbauer parameters", "of": {"nucleus": "193Ir"}, "method": {"name": "r²SCAN", "program": "dft", "known_error": "These runs use's own PAW data, which differ from the ground state's."}, "notes": ["Spin–orbit coupling is left out, which can move the gradients at and beside Ir. In our tests it moved some heavy elements' by next to nothing, and Bi's in Bi₂Se₃ by over half.", "The remaining notes are on the crystal's structure and ground state.", "r²SCAN puts the magnetic metals Cr, Fe and Co too low in energy beside many of their compounds, so one that has been made can seem unstable, most of all where that element is among its competing phases."], "values": {"sites": {"Ir1": {"isomer_shift_mm_per_s": 0.69, "quadrupole_splitting_mm_per_s": 0.6, "Vzz_1e21_V_per_m2": 3.85, "asymmetry": 0.29, "Vzz_axis": "along its bonds to As and Ti"}, "Ir2": {"isomer_shift_mm_per_s": 0.67, "quadrupole_splitting_mm_per_s": 0.69, "Vzz_1e21_V_per_m2": 4.48, "asymmetry": 0.11, "Vzz_axis": "along its bonds to As and Ti"}, "Ir3": {"isomer_shift_mm_per_s": 0.62, "quadrupole_splitting_mm_per_s": -0.23, "Vzz_1e21_V_per_m2": -1.5, "asymmetry": 0.17, "Vzz_axis": "at 30° to its shortest bond (to Ti)"}, "Ir4": {"isomer_shift_mm_per_s": 0.64, "quadrupole_splitting_mm_per_s": -0.16, "Vzz_1e21_V_per_m2": -0.98, "asymmetry": 0.59, "Vzz_axis": "at 53° to its shortest bond (to As)"}}, "mean_isomer_shift_mm_per_s": 0.65}, "structure": {"cell": {"a": 7.049, "b": 4.049, "c": 13.471, "beta": 99.66}, "sites": [["Ti", "1a", 0, 0, 0], ["Ti", "1a", 0.239, 0, 0.7489], ["Ti", "1a", 0.4857, 0, 0.4844], ["Ti", "1a", 0.7521, 0, 0.2481], ["Ti", "1b", 0.2323, 0.5, 0.246], ["Ti", "1b", 0.4768, 0.5, 0.9924], ["Ti", "1b", 0.7375, 0.5, 0.7439], ["Ti", "1b", 0.9874, 0.5, 0.4849], ["Co", "1a", 0.055, 0, 0.1846], ["Co", "1a", 0.2987, 0, 0.933], ["Co", "1a", 0.8031, 0, 0.4278], ["Co", "1b", 0.2996, 0.5, 0.4262], ["Ir", "1a", 0.5478, 0, 0.6773], ["Ir", "1b", 0.0504, 0.5, 0.6788], ["Ir", "1b", 0.5524, 0.5, 0.1828], ["Ir", "1b", 0.8018, 0.5, 0.9345], ["As", "1a", 0.1161, 0, 0.3677], ["As", "1a", 0.3539, 0, 0.1174], ["As", "1a", 0.6017, 0, 0.8708], ["As", "1a", 0.8599, 0, 0.6076], ["As", "1b", 0.1223, 0.5, 0.8724], ["As", "1b", 0.3583, 0.5, 0.6068], ["As", "1b", 0.6168, 0.5, 0.373], ["As", "1b", 0.8775, 0.5, 0.1253]], "relaxed_in": "r²SCAN", "starting_structure": "a calculated one from the Open Quantum Materials Database"}, "ground_state": {"method": "r²SCAN", "program": "dft", "energy_above_hull_meV_per_atom": 27, "magnetic_order": "none"}, "notes_on_the_results": {"notes": ["The parameters are for atoms at rest. Velocities are for the γ ray of 73 keV. The splitting has the sign of eQVzz, for the ground level's tabulated quadrupole moment Q of +751 mb (Stone, IAEA, INDC(NDS)-0833, 2021). A site's number counts its element's sites in the structure's order.", "By Löwdin's projections in the DFT code, Ir1's d orbitals hold 8.08 electrons, and dxy + dx²−y² − (dxz + dyz)/2 − dz² is +0.04, with z along the axis of Vzz; Ir2's d orbitals hold 8.08 electrons, and dxy + dx²−y² − (dxz + dyz)/2 − dz² is +0.03, with z along the axis of Vzz; Ir3's d orbitals hold 8.09 electrons, and dxy + dx²−y² − (dxz + dyz)/2 − dz² is +0.02, with z along the axis of Vzz. These counts move charge from anions to cations, so they compare only between sites with like neighbours, and to about 0.03 electron. A positive imbalance makes Vzz more positive, but uneven p orbitals, which aren't counted, often outweigh it.", "The isomer shift is against Ir metal, from the density at the nucleus by a straight line that is fitted to the measured shifts of 7 sites. So few sites make the known error itself unsure, and five of them are complex ions, which we calculated in salts of our own choice.", "The remaining notes are on the crystal's structure and ground state.", "At its size, the gap in r²SCAN is typically 20 to 40% too narrow, by our tests, and can be under half the real one."]}, "run_times": {"this_property": ["r²SCAN single point with electric field gradients (24 atoms, 120 k-points): 51 s on 4 vCPUs (AMD EPYC).", "r²SCAN single point (24 atoms, 120 k-points): 75 s on 16 vCPUs (AMD EPYC).", "Together these used 23 vCPU-minutes."]}}